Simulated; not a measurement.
{"formula": "MnGeOSe", "space_group": "P2_1/c", "property": "relaxed structure and formation energy", "method": {"name": "r²SCAN", "program": "dft", "known_error": "On compounds other than oxides and halides in our tests, it missed measured formation enthalpies by 0.06 eV per atom and volumes by 1.6% on average. Its competing phases and elements may have used any of our builds. Put on one zero, their energies agreed within 0.13 meV per atom in nine of ten, but about one magnetic run in fifty ended in another state."}, "notes": ["The hull is built from a list of measured and predicted phases of these elements, in the same method. Most of those were relaxed by a learned potential and then loosely by DFT, which in a few left the potential's cell as it was.", "In our tests the cohesive energies of 22 transition metals missed by 0.4 eV per atom on average, and a compound carries its elements' errors in proportion.", "A label such as Mn1 counts that element's sites, in the structure's order.", "Its gap is called direct or indirect in the zone of the magnetic cell, which is twice as large as the crystal's primitive cell and folds its bands.", "r²SCAN can choose the wrong magnetic order, or give one to a crystal that really has none."], "caution": "Some of these results are doubtful; see the notes after them.", "values": {"formation_energy_eV_per_atom": -0.976, "energy_above_hull_meV_per_atom": 176, "cohesive_energy_eV_per_atom": 4.1, "band_gap_eV": 1.31, "gap_is_direct": false, "least_direct_gap_eV": 1.34, "density_g_per_cm3": 4.87, "volume_Å3_per_atom": 18.97, "magnetic_order": "antiferromagnetic", "kind_of_order_is_decided_in_this_method": true, "net_moment_μB_per_formula_unit": 0.0, "dimensions_of_bonding": 3, "is_polar": false, "nearest_neighbours_Å": {"Ge–O": 1.82, "Mn–O": 1.98, "Ge–Se": 2.45}, "neighbours": {"Mn1": "3 O (1 at 1.98, 1 at 1.99 and 1 at 2.13 Å) and 1 Se at 2.55 Å [MnO₃Se, with angles of 95 to 134°; 1 more Se at 3.40 Å]", "Mn2": "2 O at 2.03 and 2.20 Å (94° apart) and 2 Se at 2.56 and 2.60 Å [MnO₂Se₂, with angles of 77 to 141°]", "Ge1": "1 O at 1.94 Å, 1 Se at 2.48 Å and 1 Ge at 2.64 Å [3 more Se at 3.59 to 3.66 Å]", "Ge2": "1 O at 1.82 Å, 2 Se at 2.45 Å and 1 Ge at 2.64 Å [GeOSe₂, with angles of 97 and 102°]", "O1": "1 Ge at 1.82 Å and 2 Mn at 1.98 and 1.99 Å", "O2": "1 Ge at 1.94 Å and 3 Mn (1 at 2.03, 1 at 2.13 and 1 at 2.20 Å)", "Se1": "2 Ge at 2.45 and 2.48 Å and 1 Mn at 2.60 Å", "Se2": "1 Ge at 2.45 Å and 2 Mn at 2.55 and 2.56 Å"}, "shortest_distances_of_other_pairs_Å": {"Mn–Ge": 2.94, "Mn–Mn": 3.13}, "lowest_mixture_of_other_formulas": [{"formula": "MnSe", "space_group": "F-43m", "share_of_atoms": 0.5, "formation_energy_eV_per_atom": -0.94, "structure_is_from": "the Materials Project"}, {"formula": "GeO2", "space_group": "P4_2/mnm", "share_of_atoms": 0.375, "formation_energy_eV_per_atom": -1.818, "structure_is_from": "the Materials Project"}, {"formula": "Ge", "share_of_atoms": 0.125}], "energy_above_that_mixture_meV_per_atom": 176}, "structure": {"cell": {"a": 6.954, "b": 15.263, "c": 5.817, "beta": 100.56}, "sites": [["Mn", "4e", 0.1025, 0.212, 0.1085], ["Mn", "4e", 0.2929, 0.6718, 0.1245], ["Ge", "4e", 0.2645, 0.6087, 0.6425], ["Ge", "4e", 0.3493, 0.0992, 0.7619], ["O", "4e", 0.1668, 0.181, 0.7989], ["O", "4e", 0.2097, 0.7142, 0.4549], ["Se", "4e", 0.1434, 0.5306, 0.2692], ["Se", "4e", 0.3598, 0.1119, 0.3445]], "relaxed_in": "r²SCAN", "before_relaxation": {"source": "a calculated one from the Open Quantum Materials Database", "space_group": "Pbca", "cell": {"a": 6.529, "b": 13.965, "c": 6.531}, "sites": [["Mn", "8c", 0.0792, 0.2394, 0.1281], ["Ge", "8c", 0.2379, 0.5712, 0.5897], ["O", "8c", 0.2334, 0.73, 0.8749], ["Se", "8c", 0.0047, 0.5503, 0.2492]]}}, "notes_on_the_results": {"notes": ["DFT reaches this structure both by itself and after a learned potential has taken the relaxation's first steps. No distortion of lower symmetry was looked for, except any that an order of spins or orbitals brings, so the crystal may be unstable against one.", "The crystal's relaxation began in space group Pbca with 32 atoms in the primitive cell, and didn't keep that symmetry.", "Through its 3 O and 1 Se, Mn1 shares corners with 5 Mn (Mn–O/Se–Mn 104 to 113°) and 4 Ge. Through its 2 O and 2 Se, Mn2 shares an edge with 1 Ge, and corners with 5 Mn (Mn–O/Se–Mn 105 to 125°) and 3 Ge. Through its 1 O and 1 Se, Ge1 shares an edge with 1 Mn, and corners with 2 Mn and 1 Ge (Ge–Se–Ge 107°). Through its 1 O and 2 Se, Ge2 shares corners with 5 Mn and 1 Ge (Ge–Se–Ge 107°).", "The formation energy is relative to antiferromagnetic δ-Mn (lower in r²SCAN than its usual form), diamond Ge, O₂ molecules and trigonal Se.", "Another structure of this formula, one from OQMD in space group Pca2_1, lies 24 meV per atom below the crystal. That structure has a formation energy of −1.000 eV per atom and 20.7 Å³ per atom, and is listed with 16 atoms in its primitive cell. On its own mesh of k-points, that structure's gap is 1.8 eV in r²SCAN (a full calculation may find another magnetic order, and a gap that differs by about 1 eV).", "The MnSe in the mixture lies 40 meV per atom below its usual form, which is in space group Fm-3m (COD 1541251).", "The pattern of the opposed spins is in doubt, since the order that was lowest in rougher runs seems to lack a change of structure by which the ground state gained.", "Without a U, the gap in r²SCAN of a compound with moments on an open d shell can be several times too narrow."]}, "run_times": {"relaxation_and_ground_state": ["The learned potential PET-OMat, first guess at the structure, which DFT may not use (32 atoms): 10 s on 4 vCPUs (AMD EPYC).", "r²SCAN single point, 2 runs (32 atoms, 18 k-points, spin-polarised): 52 to 54 s each on 4 vCPUs (Intel Xeon).", "r²SCAN single point, 65 runs (spin-polarised): from 20 s to 3.0 min (both of those: 32 atoms, 80 k-points, light settings) on 16 vCPUs, summing to 73 min.", "r²SCAN relaxation, 28 runs (spin-polarised): from 38 s (32 atoms, 24 k-points, 2 steps) to 11 min (64 atoms, 20 k-points, 20 steps) on 16 vCPUs, summing to 1.7 h.", "r²SCAN relaxation, unconverged, 2 runs (64 atoms, 16 k-points, spin-polarised, 30 steps): 7.2 to 8.7 min each on 16 vCPUs.", "r²SCAN single point with band energies, 2 runs (64 atoms, 40 k-points, spin-polarised): 2.1 min (bands at 37 k-points) and 2.2 min (bands at 33 k-points) on 16 vCPUs (AMD EPYC).", "Together these used 52 vCPU-hours."]}}